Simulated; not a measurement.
{"formula": "Lu(SeO3)F", "space_group": "P2_1/m", "property": "point defect", "of": {"defect": "Lu vacancy"}, "method": {"name": "r²SCAN supercell at one k-point, searched from several starting structures in PBEsol, corrected for its size, and set against HSE06's band edges", "program": "VASP 6.6.1, with our DFT code for the band edges and the permittivity, and pydefect 0.10.1 for the correction"}, "notes": ["Charges from +3 to −3 were calculated, in a supercell of 48 atoms whose images lie 9.5 Å apart. There, at one mean-value k-point, away from Γ, VASP relaxed 49 defect structures with PBEsol, and then, with r²SCAN, the best at each charge that the defect held. A relaxation stops, often at its first step in the second functional, once it is predicted to gain under 4 meV more in the first or 8 meV in the second, and that gain is counted. One that runs out of steps may have up to 50 meV left. The size correction (after Kumagai and Oba) uses a static permittivity of 4.9 to 10.1 by axis.", "Only the nearest neighbours are listed, so longer bonds may be left out.", "The remaining notes are on the crystal's structure and ground state.", "The gap in r²SCAN is typically 20 to 30% too narrow, by our tests."], "caution": "Some of these results are doubtful; see the notes after them.", "values": {"stable_charges": null, "transition_levels": null, "formation_energy_with_fermi_level_at_valence_band_top_eV": null, "formation_energy_with_fermi_level_in_mid_gap_eV": null}, "structure": {"cell": {"a": 4.304, "b": 6.89, "c": 6.485, "beta": 95.08}, "sites": [["Lu", "2e", 0.0382, 0.25, 0.129], ["Se", "2e", 0.8181, 0.25, 0.6472], ["O", "2e", 0.0809, 0.25, 0.4732], ["O", "4f", 0.0499, 0.5725, 0.1796], ["F", "2e", 0.5372, 0.25, 0.1368]], "relaxed_in": "r²SCAN", "starting_structure": "a calculated one from the Materials Project"}, "ground_state": {"method": "r²SCAN", "program": "our DFT code", "energy_above_hull_meV_per_atom": 2, "magnetic_order": "none"}, "notes_on_the_results": {"notes": ["The band edges are HSE06's, by our DFT code, 5.4 eV apart. Aligned by the mean electrostatic potential, HSE06's valence-band top lies 0.61 eV below r²SCAN's, and its conduction-band bottom 0.48 eV above r²SCAN's, whose gap is 4.32 eV with the supercell's settings. Unless it is said below, a deep level stays put while those edges move, so its depth changes by that edge's shift.", "The defect's levels aren't settled, since at a charge of +2, +1, 0 and −1 the whole cell rearranged. Started from the same rearrangement, the perfect supercell gains nothing that matters in PBEsol, so the rearrangement is the defect's own, and reaches too far for this cell.", "The study goes on without counting those runs of the defect, so none of the numbers below is settled. That leaves no calculated state at a charge of +2 and +1, though one there may be stable. It may lie far lower, so any formation energy below may be far too high, and any charge beyond those that were calculated is a guess. The perfect crystal itself may gain by the distortion that one of the defect's states sets off. As the Fermi level rises through the gap, the defect's charge goes from 0 to −1, then −2, then −3. (0/−1) isn't settled: at a charge of 0, a state that holds its hole may be missing. (−1/−2) isn't settled: it comes out 1.28 eV above the valence-band top and 4.13 eV below the conduction-band bottom, but would move towards the trapped hole's level by as much as that one is too deep. The crossing (−1/−3) doesn't depend on that, and lies 2.21 eV above the valence-band top. (−2/−3) lies 3.14 eV above the valence-band top and 2.28 eV below the conduction-band bottom: its hole traps itself on a single O (one with 1 Lu and 1 Se neighbours). That comes from the closed shell's own orbital, counted from the band edge, which avoids the self-interaction that spreads such a carrier. This level moves with that edge, so HSE06's shift is no part of its depth. It isn't known whether the defect can turn positive.", "At a charge of −3, its 2 nearest F (at first 2.15 Å away) move about 0.2 Å outwards, and its 5 nearest O (at first 2.22 to 2.35 Å away) move by up to 0.6 Å outwards. At a charge of −1, one O atom nearby moves 1.6 Å, and then has 2 Se at 1.70 to 1.96 Å. At a charge of −2 the defect has the trapped hole. 66% of its orbital is on one O, with 18% on another O nearby. The first O's bond to Se, of 1.68 Å, lengthens by 0.08 Å, and its bond to Lu, of 2.18 Å, lengthens by 0.17 Å. Farther out, one F at 3.54 Å moves most, by 0.61 Å inwards.", "Formation energy, not settled: 3.27 eV with the Fermi level in mid-gap (7.16 eV or less at the valence-band top and −4.42 eV at the conduction-band bottom), under the conditions of growth that favour the defect most, with a chemical potential, counted from the element at 0 K, of −9.14 eV for Lu, in equilibrium with O₂ gas at 1000 K and 1 bar, elemental Se, solid LuF₃ (structure by analogy) and solid Lu₃(SeO₃)₄F. Under the conditions that favour it least, it costs 1.18 eV more. Where the energy is below zero, the defect would form until it had moved the Fermi level. These energies put the crystal 2 meV per atom above its competing phases of other formulas, which is within the functional's error, so it is taken as level with them, which narrows the chemical potentials' range or fixes them.", "At a charge of −2 the defect can capture an electron from the conduction-band bottom, which frees 2.28 eV. Its luminescence isn't settled, since its levels aren't, so these numbers are only for information. The atoms then move, by 9.7 amu^½ Å in mass-weighted distance, and give 1.25 eV to phonons, so the emission peaks at 1.03 eV. Of that relaxation, 0.49 eV is the correction for the cell's size, mostly for the ions' polarisation beyond it. The motion and its forces are only those within the cell. By the forces that set off that motion, the phonons' mean energy is 59 meV, and so the Huang–Rhys factor is 21. That makes the band 0.64 eV wide at half its height in the cold, and 0.71 eV at 300 K. The two states' parabolas cross 0.21 eV up, which is the classical barrier to capture without light. Any error in HSE06's gap passes into these energies.", "At a charge of +3, +2, +1, 0, −1 and −3 at least one starting structure didn't settle, or rearranged the whole cell, and is left out. At a charge of −1 or above, the vacancy's holes can bond the anions around it in many ways. So further starting structures brought those anions together, or moved one towards the empty site. The most promising new structures, if any, were also relaxed in r²SCAN, and count where it finds them clearly lower. A still lower one isn't ruled out.", "These further numbers aren't settled. States at a charge of +1, 0 and −1 aren't counted, since the whole cell rearranged. If they are counted, then by r²SCAN's own states, at +1, 0, −1, −2 and −3, without the trapped one, (0/−1) lies 0.61 eV inside the valence band, (+1/−1) lies 0.29 eV above the valence-band top, (−1/−3) lies 2.46 eV below the conduction-band bottom and the uncounted state at a charge of 0 misses being stable by 0.90 eV. The formation energy in mid-gap is then 3.21 eV, under the conditions of growth that favour the defect most.", "Another form of this crystal is 1 meV per atom lower, so this one may be unstable to a distortion that this supercell can't hold."], "on_the_method": {"known_error": "This sort of defect wasn't checked systematically, but donors' levels deeper than 0.1 eV were 0.4 eV from measured ones on average, and anion vacancies' 0.6 eV; formation energies were 0.5 eV off for Schottky and Frenkel pairs, nearly all in halides, and a like calculation of neutral oxygen vacancies was 0.8 eV off."}}, "run_times": {"this_property": ["Our DFT code, r²SCAN single point (12 atoms, 48 k-points): 7 s on 4 vCPUs (AMD EPYC).", "Our DFT code, HSE06 single point with band energies (12 atoms, 36 k-points, bands at 2 k-points): 46 s on 16 vCPUs (Intel Xeon).", "Our DFT code, r²SCAN single point with band energies (12 atoms, 112 k-points, bands at 4 k-points): 7 s on 4 vCPUs (AMD EPYC).", "Our DFT code, r²SCAN DFPT Γ-point phonons, permittivity and Born charges with their ground state (12 atoms, 48 k-points, further k-points of its own for the field's response): 30 s on 16 vCPUs (AMD EPYC).", "pydefect, finite-size charge corrections, 69 runs: 2 to 4 s each on 4 vCPUs, summing to 2.7 min.", "Its runs, timed or not, include those on the perfect crystal, and any on an element, but not those behind its hull of competing phases."]}}